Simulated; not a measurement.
{"formula": "RbK2(CO3)2", "space_group": "R-3m", "property": "magnetic ordering temperature, exchange couplings and magnons", "method": {"name": "r²SCAN linear response, with a classical Monte Carlo", "program": "The DFT code and UppASD 6.0.2"}, "notes": ["These values belong to the calculated collinear order, which may well not be the real one, and another order would have others.", "The spins are turned slightly, with all the electrons free to relax, and the energy is mapped on E = −Σ J e·e over pairs of unit vectors, so a positive J favours parallel spins.", "The Curie–Weiss temperature is much rougher than an ordering temperature, and can have the wrong sign where couplings compete.", "A coupling's neighbours are the number of such pairs that an atom of its first site has, on average.", "The remaining notes are on the crystal's structure and ground state.", "r²SCAN can give a metal moments that are too large, or that the real one lacks, and can choose the wrong order."], "caution": "Some of these results are doubtful; see the notes after them.", "values": {"curie_temperature_K": 31, "mean_field_temperature_K": 149, "curie_weiss_temperature_K": 149, "model_keeps_the_order": true, "magnon_bandwidth_meV": 674, "spin_wave_stiffness_meV_Å2": 88, "exchange_stiffness_pJ_per_m": 0.19, "mean_spins_with_what_they_induce_μB": {"O": 0.17}, "chief_couplings": [{"pair": "O–O", "distance_Å": 2.22, "neighbours": 2, "J_meV": 16.8}, {"pair": "O–O", "distance_Å": 3.24, "neighbours": 2, "J_meV": 0.46}, {"pair": "O–O", "distance_Å": 3.3, "neighbours": 2, "J_meV": 0.6}, {"pair": "O–O", "distance_Å": 3.93, "neighbours": 1, "J_meV": 0.6}, {"pair": "O–O", "distance_Å": 4.81, "neighbours": 4, "J_meV": 0.12}, {"pair": "O–O", "distance_Å": 5.52, "neighbours": 4, "J_meV": 0.31}, {"pair": "O–O", "distance_Å": 5.52, "neighbours": 2, "J_meV": 0.11}, {"pair": "O–O", "distance_Å": 8.39, "neighbours": 6, "J_meV": -0.01}]}, "structure": {"cell": {"a": 5.519, "c": 21.688}, "sites": [["Rb", "3a", 0, 0, 0], ["K", "6c", 0, 0, 0.1955], ["C", "6c", 0, 0, 0.4313], ["O", "18h", 0.1339, 0.8661, 0.5687]], "relaxed_in": "r²SCAN", "starting_structure": "a calculated one from the Alexandria database"}, "ground_state": {"method": "r²SCAN", "program": "dft", "energy_above_hull_meV_per_atom": 29, "magnetic_order": "ferromagnetic", "kind_of_order_is_decided_in_this_method": false}, "notes_on_the_results": {"notes": ["No d or f shell in it has a moment of over 0.25 μB, so the model takes the atoms with the largest moments for its spins. Such moments needn't act as rigid spins, so its temperatures may be far off.", "An oxide or a halide without a gap is often a false metal, whose couplings can be far from the real crystal's.", "In this calculation it is a metal.", "All of one atom's couplings add up to: O +38.6 meV. The model fades them out between 12 and 24 Å, and each sum is of the faded ones, though the chief couplings are given whole.", "In the model this order is stable against every small turn, so no spiral, canting or other order lies lower.", "In one direction its order has next to no stiffness, since its layers or chains are hardly coupled or since couplings cancel, and a lone layer or chain of such spins never quite orders. So the Monte Carlo's figure is only an estimate: the temperature at which the order spreads across the finite sample that was simulated, or across one of its layers. Whether and where the real crystal orders would depend on its anisotropy and on quantum fluctuations, which are left out.", "The magnons are from linear spin-wave theory without anisotropy. Their stiffness is the geometric mean of three principal values that run from 8.8 to 280 meV Å². The higher magnons would be broadened by the electrons' spin flips. The model holds these small moments at a fixed size, so its magnons may be far off.", "The response is on a k-mesh of 486 points, with a smearing of 0.1 eV.", "Moments this small change their size as they turn, which the model leaves out, so the temperatures may be wrong by a factor of two or more.", "A metal's distant couplings converge slowly. In our test on 142 metals of up to 16 atoms, by the force theorem, a k-mesh 1.5 times as fine, with the couplings faded out by 36 Å, changed the mean-field temperature by a median 1%. It changed those stiffnesses and magnon speeds that we would give as values by a median 3%, and one in ten by over 14%, and it reversed the order's stability against small turns in 9 of the metals.", "The remaining notes are on the crystal's structure and ground state.", "The crystal's relaxation began in space group C2/m with 11 atoms in the primitive cell, and ended within 0.03 Å of the higher symmetry of space group R-3m.", "The magnetic order is undecided, since a rougher run with opposed spins, which are slight within the atomic spheres, ended near or below parallel spins and wasn't followed up.", "The ground state's Fermi level lies about 0.2 eV above a gap of about 0.4 eV, with 1 electron between them for every 11 atoms, and about 0.3 eV below a gap of about 4.0 eV, with 1 hole between them for every 11 atoms. The crystal's carriers and moments are those of holes in its anions' p bands. A functional without exact exchange spreads such holes too far, and so can a hybrid on the same symmetric structure. A real crystal would probably trap them, on single anions or in bonds between two, and not be a magnetic metal."]}, "run_times": {"this_property": ["r²SCAN single point (11 atoms, 75 k-points, spin-polarised, light settings): 15 s on 4 vCPUs (Intel Xeon).", "r²SCAN single point with exchange couplings (11 atoms, 486 k-points, spin-polarised): 4.8 min on 8 vCPUs (Intel Xeon).", "UppASD, classical Heisenberg Monte Carlo temperature scan with the model's ground state and spin waves (6 spins and 5,475 couplings per cell, supercells of some thousands of spins): 5.2 min on 2 vCPUs (AMD EPYC).", "UppASD, classical Heisenberg Monte Carlo temperature scan with the model's ground state and spin waves, repeated with runs 16 times as long (6 spins and 5,475 couplings per cell, supercells of some thousands of spins): 26 min on 4 vCPUs (AMD EPYC).", "Together these used 2.6 vCPU-hours."]}}